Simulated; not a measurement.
{"formula": "Cr2FeRhN", "space_group": "Pmm2", "property": "relaxed structure and formation energy", "method": {"name": "r²SCAN", "program": "dft", "known_error": "On magnetic metals in our tests, it missed measured formation enthalpies by 0.08 eV per atom and volumes by 2% on average. Its competing phases and elements may have used any of our builds. Put on one zero, their energies agreed within 0.13 meV per atom in nine of ten, but about one magnetic run in fifty ended in another state."}, "notes": ["A learned potential took the relaxation's first steps, and DFT finished it. No distortion of lower symmetry was looked for, except any that an order of spins or orbitals brings, so the crystal may be unstable against one.", "The hull is built from a list of measured and predicted phases of these elements, in the same method. Most of those were relaxed by a learned potential and then loosely by DFT, which in a few left the potential's cell as it was.", "In our tests the cohesive energies of 22 transition metals missed by 0.4 eV per atom on average, and a compound carries its elements' errors in proportion.", "The states at the Fermi level are averaged over about 0.1 eV.", "A label such as Cr1 counts that element's sites, in the structure's order.", "Our list of phases has no other structure of this formula, so none was compared.", "A non-collinear magnetic order, of which none was calculated, may be lower.", "r²SCAN can give a metal moments that are too large, or that the real one lacks, and can choose the wrong order.", "r²SCAN puts the magnetic metals Cr, Fe and Co too low in energy beside many of their compounds, so this crystal's energy above the hull may be too high."], "caution": "Some of these results are doubtful; see the notes after them.", "values": {"formation_energy_eV_per_atom": -0.262, "energy_above_hull_meV_per_atom": 177, "cohesive_energy_eV_per_atom": 4.64, "band_gap_eV": 0.0, "states_at_fermi_level_per_eV_per_atom": 0.61, "unenhanced_sommerfeld_coefficient_mJ_per_K2_per_mol_of_atoms": 1.45, "density_g_per_cm3": 7.79, "volume_Å3_per_atom": 11.8, "magnetic_order": "antiferromagnetic", "kind_of_order_is_decided_in_this_method": false, "net_moment_μB_per_formula_unit": 0.0, "dimensions_of_bonding": 3, "is_polar": true, "nearest_neighbours_Å": {"Cr–N": 1.94, "Fe–N": 1.95, "Fe–Rh": 2.64}, "neighbours": {"Cr1": "2 N at 1.94 and 1.98 Å (180° apart), 4 Cr (2 at 2.65 and 2 at 2.86 Å), 4 Fe (2 at 2.68 and 2 at 2.84 Å) and 4 Rh at 2.74 Å", "Cr2": "2 N at 1.94 Å (170° apart), 4 Cr (2 at 2.65 and 2 at 2.86 Å), 4 Rh (2 at 2.69 and 2 at 2.84 Å) and 4 Fe at 2.76 Å", "Fe": "2 N at 1.95 Å (175° apart), 4 Rh (2 at 2.64 and 2 at 2.87 Å) and 8 Cr (2 at 2.68, 4 at 2.76 and 2 at 2.84 Å)", "Rh": "4 Fe (2 at 2.64 and 2 at 2.87 Å) and 8 Cr (2 at 2.69, 4 at 2.74 and 2 at 2.84 Å) [cuboctahedron]", "N": "4 Cr (3 at 1.94 and 1 at 1.98 Å) and 2 Fe at 1.95 Å [NCr₄Fe₂ octahedron, angles 85 to 95°]"}, "shortest_distances_of_other_pairs_Å": {"Fe–Fe": 3.87, "Rh–Rh": 3.87}, "lowest_mixture_of_other_formulas": [{"formula": "CrN", "space_group": "Fm-3m", "share_of_atoms": 0.4, "formation_energy_eV_per_atom": -0.862, "structure_is_from": "the Materials Project"}, {"formula": "FeRh", "space_group": "Pm-3m", "share_of_atoms": 0.4, "formation_energy_eV_per_atom": -0.235, "structure_is_from": "the Materials Project"}, {"formula": "Cr", "share_of_atoms": 0.2}], "energy_above_that_mixture_meV_per_atom": 177}, "structure": {"cell": {"a": 3.866, "b": 3.892, "c": 3.919}, "sites": [["Cr", "1a", 0, 0, 0], ["Cr", "1c", 0.5, 0, 0.4615], ["Fe", "1b", 0, 0.5, 0.5283], ["Rh", "1d", 0.5, 0.5, 0.9884], ["N", "1a", 0, 0, 0.5061]], "relaxed_in": "r²SCAN", "before_relaxation": {"source": "a calculated one from the Alexandria database", "space_group": "P4/mmm", "cell": {"a": 3.843, "c": 3.813}, "sites": [["Cr", "2e", 0, 0.5, 0.5], ["Fe", "1a", 0, 0, 0], ["Rh", "1c", 0.5, 0.5, 0], ["N", "1b", 0, 0, 0.5]]}}, "notes_on_the_results": {"notes": ["The crystal's relaxation began in space group P4/mmm with 5 atoms in the primitive cell, and didn't keep that symmetry.", "The formation energy is relative to antiferromagnetic bcc Cr, ferromagnetic bcc Fe, fcc Rh and N₂ molecules.", "The magnetic order is undecided, since the lowest states are too close to rank with confidence."]}, "run_times": {"relaxation_and_ground_state": ["The learned potential PET-OMat, first guess at the structure, which DFT may not use (5 atoms): 8 s on 4 vCPUs (AMD EPYC).", "r²SCAN single point, 23 runs: from 6 s (5 atoms, 588 k-points, light settings) to 25 s (5 atoms, 1,600 k-points, spin-polarised) on 4 vCPUs, summing to 5.3 min.", "r²SCAN single point, 2 runs (10 atoms, spin-polarised): 9 s (300 k-points, light settings) and 15 s (800 k-points) on 16 vCPUs (AMD EPYC).", "r²SCAN relaxation (5 atoms, 686 k-points, spin-polarised, 7 steps): 25 s on 4 vCPUs (Intel Xeon).", "r²SCAN relaxation, 3 runs (spin-polarised): from 7 s (5 atoms, 600 k-points, 6 steps) to 16 s (10 atoms, 320 k-points, 7 steps) on 16 vCPUs (AMD EPYC), summing to 34 s.", "r²SCAN single point with band energies (10 atoms, 800 k-points, bands at 330 k-points, spin-polarised): 41 s on 16 vCPUs (AMD EPYC).", "Together these used 50 vCPU-minutes."]}}